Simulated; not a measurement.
{"formula": "MgAg4Al3", "space_group": "C2/m", "property": "electric field gradients and quadrupole couplings", "method": {"name": "r²SCAN", "program": "dft", "known_error": "In our tests on 74 crystals, 83 quadrupole couplings of various elements lay typically 10% from the measured ones, and within 25% four times in five, though small ones can be far off."}, "notes": ["The gradients are for atoms at rest. Vzz is the tensor's principal value of largest size. A coupling is the size of eQVzz/h, for the isotope's tabulated quadrupole moment Q (Stone, IAEA, INDC(NDS)-0833, 2021). A site's number counts its element's sites in the structure's order."], "caution": "Some of these results are doubtful; see the notes after them.", "structure": {"cell": {"a": 12.814, "b": 4.53, "c": 4.987, "beta": 111.35}, "sites": [["Mg", "2a", 0, 0, 0], ["Ag", "4i", 0.1253, 0, 0.58], ["Ag", "4i", 0.3657, 0, 0.8023], ["Al", "2d", 0, 0.5, 0.5], ["Al", "4i", 0.2543, 0, 0.182]], "relaxed_in": "r²SCAN", "starting_structure": "a calculated one from the Alexandria database"}, "values": {"sites": {"Mg": {"Vzz_1e21_V_per_m2": 1.25, "asymmetry": 0.81, "isotope": "25Mg", "quadrupole_coupling_size_MHz": 6.01, "highest_NQR_line_MHz": 1.64}, "Ag1": {"Vzz_1e21_V_per_m2": 2.72, "asymmetry": 0.43}, "Ag2": {"Vzz_1e21_V_per_m2": 3.84, "asymmetry": 0.7}, "Al1": {"Vzz_1e21_V_per_m2": 2.74, "asymmetry": 0.13, "Vzz_axis": "at 71° to its shortest bond (to Ag)", "isotope": "27Al", "quadrupole_coupling_size_MHz": 9.71, "highest_NQR_line_MHz": 2.9}, "Al2": {"Vzz_1e21_V_per_m2": 0.76, "asymmetry": 0.35, "Vzz_axis": "towards a neighbouring Ag", "isotope": "27Al", "quadrupole_coupling_size_MHz": 2.7, "highest_NQR_line_MHz": 0.792}}}, "ground_state": {"method": "r²SCAN", "program": "dft", "energy_above_hull_meV_per_atom": 39, "magnetic_order": "none"}, "notes_on_the_results": {"notes": ["By Löwdin's projections, Al1's p orbital along the axis of Vzz holds 0.85 electrons, and the two across it 1.02 each on average; Al2's p orbital along the axis of Vzz holds 0.87 electrons, and the two across it 0.94 each on average. These counts move charge from anions to cations, so they compare only between sites with like neighbours, and to about 0.03 electron. In our tests an imbalance of under 0.2 electron followed the gradient poorly.", "At Mg, Ag1 and Ag2, a coarser mesh of k-points may change the gradient by up to a quarter, or by 0.04 × 10²¹ V/m² where it is small.", "Where the asymmetry is near 1, Vzz's sign and axis say little."]}, "run_times": {"this_property": ["r²SCAN single point with electric field gradients, 2 runs (8 atoms): 13 s (1,620 k-points) and 29 s (3,087 k-points) on 16 vCPUs.", "r²SCAN single point (8 atoms, 768 k-points): 12 s on 16 vCPUs (AMD EPYC).", "Together these used 14 vCPU-minutes."]}}